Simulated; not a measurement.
{"formula": "Mn2Sb3Te", "space_group": "Pm", "property": "plasma frequency and Fermi velocity", "method": {"name": "r²SCAN", "program": "The DFT code and BoltzTraP2 26.3.1", "known_error": "In our tests on 28 metals, its plasma frequencies missed the measured ones by 13% in the median and were mostly too high, most of all in the magnets Fe and FeSn, at 1.7 and 2.6 times the measured."}, "notes": ["BoltzTraP2 interpolated the bands from 495 irreducible k-points. The sums over the Fermi surface are at 300 K, without spin–orbit coupling. The plasma frequency is Drude's, unscreened. All electrons are taken to have one mean free path λ, which isn't calculated. Correlations that make electrons heavier are left out.", "These are the figures of the magnetic order that is given, and can change much with that order.", "The remaining notes are on the crystal's structure and ground state.", "r²SCAN can give a metal moments that are too large, or that the real one lacks, and can choose the wrong order.", "r²SCAN's large moments on Mn made several metals' volumes over 5% too large in our tests."], "caution": "The crystal's structure or ground state is in some doubt; see the notes after the results.", "values": {"plasma_frequency_eV": 2.61, "rms_fermi_velocity_1e5_m_per_s": 4.05, "resistivity_times_mean_free_path_1e-16_ohm_m2": 32.7, "lowest_plasma_frequency_eV": 1.86, "highest_plasma_frequency_eV": 3.41, "resistivity_times_mean_free_path_along_best_axis_1e-16_ohm_m2": 21.2, "resistivity_times_mean_free_path_along_worst_axis_1e-16_ohm_m2": 55.0}, "structure": {"cell": {"a": 5.606, "b": 3.991, "c": 6.818, "beta": 89.47}, "sites": [["Mn", "1a", 0, 0, 0], ["Mn", "1b", 0.4921, 0.5, 0.4935], ["Sb", "1a", 0.1906, 0, 0.6275], ["Sb", "1a", 0.7976, 0, 0.3691], ["Sb", "1b", 0.7086, 0.5, 0.8543], ["Te", "1b", 0.3039, 0.5, 0.1232]], "relaxed_in": "r²SCAN", "starting_structure": "a calculated one from the Open Quantum Materials Database"}, "ground_state": {"method": "r²SCAN", "program": "dft", "energy_above_hull_meV_per_atom": 105, "magnetic_order": "antiferromagnetic", "kind_of_order_is_decided_in_this_method": false}, "notes_on_the_results": {"notes": ["The plasma frequency is 3.41 eV along b, 2.31 at 7° from [10−1] and 1.86 at 18° from [101], with a root mean square of 2.61. On their own k-mesh, these sums have 0.40 states per eV and atom at the Fermi level.", "The resistivity times λ is 21.2 × 10⁻¹⁶ Ω m² along b, 37.8 at 3° from [10−1] and 55.0 at 14° from [101], with a harmonic mean of 32.7.", "The remaining notes are on the crystal's structure and ground state.", "The magnetic order is undecided, since the lowest states are too close to rank with confidence."]}, "run_times": {"this_property": ["r²SCAN single point with band energies, 5 runs (12 atoms, 288 k-points, spin-polarised): from 45 s (bands at 72 k-points) to 1.7 min (bands at 495 k-points) on 16 vCPUs (AMD EPYC), summing to 6.6 min.", "BoltzTraP2, band interpolation and Boltzmann transport, 3 runs (12 atoms, 14 bands): from 4 s (72 irreducible k-points) to 5 s (495 irreducible k-points) on 4 vCPUs (AMD EPYC), summing to 13 s.", "Together these used 1.8 vCPU-hours."]}}